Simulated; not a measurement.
{"formula": "Ba2NiOsO6", "space_group": "Fm-3m", "property": "surface energy and work function", "of": {"face": "(1 1 1)", "termination": "half a plane of Ni, with BaO3 at 1.19 Å beneath it as cut"}, "method": {"name": "r²SCAN on a slab", "program": "dft", "known_error": "In our r²SCAN tests on four faces of Fe and Ni, work functions were 0.25 to 1.0 eV too low, and Fe's mean surface energy matched measurement; other magnets' are untested."}, "notes": ["The slab was started in the crystal's magnetic order, and no other was tried at the face.", "The surface stress is rough: in our test on one face of a metal, it went from 0.8 to 1.9 N/m with the mesh and the thickness.", "The moments are sizes, for each element's outermost atoms, however deep those lie. Each is within a sphere whose radius is about 0.4 of its atom's shortest bond, so a change in that bond at the face changes the value by that alone.", "The cut leaves half of one plane on each side, and a face that ends in a whole plane can have very different values.", "The cut breaks 21.5 Ba–O (2.84 Å) and 10.7 Ni–O (2.08 Å) bonds per nm², for the two new faces together.", "The slab's atoms weren't shaken in DFT, so any distortion that orders the orbitals at the face may have been missed. In our tests with a U on six faces whose ions have a choice of orbitals, shaking lowered two surface energies, by 12 and 23%.", "The slab is bare and stoichiometric. A learned potential (PET-OMat) chose its cut and starting positions, from which r²SCAN relaxed it. A reconstruction may have been missed, and no other thickness was tried.", "The values leave out spin–orbit coupling.", "The remaining notes are on the crystal's structure and ground state.", "Without a U, r²SCAN can turn an insulating oxide or halide with moments into a metal.", "The magnetic orders were compared without spin–orbit coupling, which is strong on Os, and can change which is lowest.", "r²SCAN can give a metal moments that are too large, or that the real one lacks, and can choose the wrong order."], "caution": "Some of these results are doubtful; see the notes after them.", "values": {"surface_energy_J_per_m2": 0.93, "work_function_eV": 3.44, "tensile_surface_stress_averaged_over_directions_N_per_m": -0.7, "outer_atoms_move_out_from_slab_middle_A": {"Ni": -0.64}, "moment_within_spheres_of_topmost_atoms_μB": {"Ni": 1.41, "Os": 0.72}, "their_moment_within_spheres_in_the_crystal_μB": {"Ni": 1.71, "Os": 0.91}}, "structure": {"cell": {"a": 8.035}, "sites": [["Ba", "8c", 0.25, 0.25, 0.25], ["Ni", "4a", 0, 0, 0], ["Os", "4b", 0.5, 0.5, 0.5], ["O", "24e", 0.2592, 0, 0]], "relaxed_in": "r²SCAN", "starting_structure": "a calculated one from the Open Quantum Materials Database", "slab": {"atoms": 60, "thickness_A": 13.9, "surface_cell": {"a": 5.68, "b": 9.84, "gamma": 90.0}}}, "ground_state": {"method": "r²SCAN", "program": "dft", "energy_above_hull_meV_per_atom": 0, "magnetic_order": "ferromagnetic"}, "notes_on_the_results": {"notes": ["In r²SCAN+U (U = 2.4 eV on Ni) the crystal is a metal. Here it's relaxed and cut without the U, which our slabs keep only for closed shells, or for magnets with a clear gap. The slab's d or f electrons may still have settled in other orbitals than the crystal's, which isn't checked directly.", "Another cut of this face gives 0.94 J/m², as the mean of its two sides.", "The remaining notes are on the crystal's structure and ground state.", "The Os ions lie on a symmetry axis and, by a rough count from the net moment, may have their d level partly filled. Uniform strains that split it led to no clearly lower state, but no run started from a Jahn–Teller distortion that alternates from ion to ion. So r²SCAN could have missed a gap that needs such a distortion, or an order of the orbitals or charges."]}, "run_times": {"this_property": ["The learned potential PET-OMat, first guess at the structure, which DFT may not use (10 atoms): 10 s on 4 vCPUs (AMD EPYC).", "The learned potential PET-OMat, screening and relaxations of candidate slabs, 3 runs (at most 96 atoms): from 1.7 min (1 face) to 3.1 min (8 faces) on 16 vCPUs (AMD EPYC), summing to 6.5 min.", "r²SCAN relaxation in a fixed cell, 5 runs (spin-polarised, cell with vacuum): from 49 s (40 atoms, 35 k-points, 6 steps) to 3.2 min (60 atoms, 28 k-points, 6 steps) on 16 vCPUs (AMD EPYC), summing to 6.8 min.", "r²SCAN single point, 8 runs (spin-polarised): from 50 s (10 atoms, 1,610 k-points) to 3.5 min (60 atoms, 60 k-points, cell with vacuum) on 16 vCPUs (AMD EPYC), summing to 13 min.", "r²SCAN single point (10 atoms, 1,400 k-points, spin-polarised): 1.9 min on 4 vCPUs (AMD EPYC).", "Together these used 7.2 vCPU-hours.", "These runs were for 5 cuts of its faces together."]}}